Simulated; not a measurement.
{"formula": "SrCoIn6", "space_group": "P4/mmm", "property": "Bader charges", "method": {"name": "r²SCAN, with Bader's analysis of the density", "program": "our DFT code", "known_error": "In our tests on over 100 crystals, our DFT code's and VASP's mean charges of an element differed by 0.01 e in the median, and by about 0.3 e at most, in perchlorates, where our DFT code's match a calculation with all the electrons."}, "notes": ["Sites are numbered by element in the order of the structure's list, and are given only where an element's atoms differ by 0.05 e or more.", "A Bader charge is not an oxidation state: in a salt it's usually smaller, and in an alloy it also counts how the atoms share the space.", "Our own script averages the atoms' charges, and gives any maximum of the density on a bond between two like atoms of a non-metal or metalloid to those atoms.", "The remaining notes are on the crystal's structure and ground state.", "r²SCAN puts the magnetic metals Cr, Fe and Co too low in energy beside many of their compounds, so one that has been made can seem unstable, most of all where that element is among its competing phases."], "caution": "Some of these results are doubtful; see the notes after them.", "structure": {"cell": {"a": 4.578, "c": 9.545}, "sites": [["Sr", "1a", 0, 0, 0], ["Co", "1b", 0, 0, 0.5], ["In", "2h", 0.5, 0.5, 0.146], ["In", "4i", 0, 0.5, 0.3441]], "relaxed_in": "r²SCAN", "starting_structure": "a guess, made by putting other elements into a known structure and scaling its cell"}, "values": {"mean_charges_e": null}, "ground_state": {"method": "r²SCAN", "program": "our DFT code", "energy_above_hull_meV_per_atom": 64, "magnetic_order": "antiferromagnetic"}, "notes_on_the_results": {"notes": ["A run for this analysis departs from the ground state's: a moment differs by 0.42 μB. So one of the two isn't converged, or they are in different states. For that reason its figures, which follow, don't count as the crystal's values.", "Bader charges, in e, as each element's mean: Sr +1.37, Co −0.36 and In −0.17.", "Where an element's atoms differ, their charges by site are: In1 −0.60 and In2 +0.05.", "The atoms' regions have mean volumes, in Å³, of: Sr 21.7, Co 16.6 and In 27.0.", "The remaining notes are on the crystal's structure and ground state.", "Only some starts reach its moments, and DFT often gives such a metal moments that the real one lacks, so this one's may not be real."]}, "run_times": {"this_property": ["Our DFT code, r²SCAN single point with Bader charges (16 atoms, 243 k-points, spin-polarised): 32 s on 16 vCPUs (AMD EPYC)."]}}